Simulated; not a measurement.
{"material": "amorphous Mg₀.₉P₀.₁O₁.₁₅ on GaN", "family": "amorphous insulators on GaN and silicon carbide", "design": {"channel": "GaN", "host": "Mg", "guest": "P", "share": 0.1, "nitrogen": 0}, "what": "one periodic stack of amorphous Mg₀.₉P₀.₁O₁.₁₅ and GaN(0001), with two interfaces", "formula": "Ga120Mg56H18N120O80P6", "method": "Quenched from the melt with the learned potential PET-MAD, and partly relaxed in r²SCAN with the channel's inner planes held. The barriers use this stack's line-up, HSE06 edges for the channel, and dielectric-dependent PBE0 edges for the vibrating glass. The channel is two mirrored halves, whose backs are capped with hydrogen and face each other across a gap.", "check_against_measurements": {"summary": "Barriers for holes were compared with 18 photoemission values from three groups, mostly of simple oxides on GaN. A change of insulator within one group's values was 0.63 eV off, against 1.03 eV for predicting no change, but among the metal oxides alone it was hardly better than predicting no change. Barriers for electrons failed the same check (1.6 eV off, no better than no change), and oxynitrides, the interface's own dipole and the other properties are unchecked.", "properties": {"barrier for holes": {"bar": "missed, with an error in a change of 0.63 eV, where 0.5 was allowed and predicting no change gives 1.03", "least_change_taken_as_resolved": "0.65 eV"}}, "failed": {"barrier for electrons": "an error in a change of 1.63 eV, against a bar of 0.50 and 1.60 for predicting no change"}}, "known_limit": "Against 12 measured cases on GaN and SiC, ten of this method's conduction edges were within about 0.8 eV, as often high as low. MgO's was about 3 eV too low, and that of an oxide of Al and Ti 1.5 eV too high. So a change in the barrier for electrons between insulators was no better than predicting none.", "caveats": ["By our own rule, a cell is partly crystallised if its cations' strongest Bragg peak is over half a perfect crystal's. Glassy ones have 0.15 to 0.4 of it, and some lie between.", "The hybrid's gaps of these glasses can miss those of real films by about 2 eV either way. Silica's is 9.9 eV against a measured 8.9 (Afanas'ev and Stesmans, 2000), and MgO's barriers on GaN are 2.3 eV for holes and 0.1 for electrons, against a measured 1.2 and 2.8 (Supardan and colleagues, 2019)."], "why_null": "On GaN, this method put the conduction edge about 3 eV too low for MgO, and 1.5 eV too high for an oxide of Al and Ti, so it gives no barrier for electrons for insulators like those.", "against_photoemission": "This very pair wasn't compared. In the check's MgO on GaN, the insulator's conduction edge over the channel's valence edge is 2.91 eV below one group's measured value, and the barrier for holes is 1.12 eV above one group's measured value. This design may miss by another amount.", "quench_ps": 13.8, "partly_crystallised": false, "strongest_bragg_peak_of_the_cations": 0.321, "barriers_ev": {"electrons": null, "holes": 2.037}, "r2scan_gap_at_one_k_point_ev": 2.404, "largest_force_left_ev_angstrom": 0.051, "structure_from_learned_potential": {"lattice_angstrom": [[9.567, 5.524, 0.0], [-9.567, 5.524, 0.0], [0.0, 0.0, 46.228]], "sites_fractional": [["Ga", 0.9989, 0.5013, 0.6075], ["Ga", 0.1694, 0.8355, 0.6051], ["Ga", 0.0043, 0.0023, 0.6058], ["Ga", 0.1676, 0.3373, 0.6043], ["Ga", 0.3337, 0.6684, 0.6068], ["Ga", 0.3378, 0.1745, 0.6064], ["Ga", 0.5034, 0.5087, 0.6063], ["Ga", 0.6678, 0.8389, 0.6085], ["Ga", 0.4994, 0.0045, 0.6069], ["Ga", 0.6674, 0.3402, 0.6075], ["Ga", 0.8357, 0.6725, 0.6075], ["Ga", 0.8355, 0.1713, 0.6062], ["N", 0.1669, 0.6664, 0.5928], ["N", 0.3355, 0.0059, 0.5927], ["N", 0.1697, 0.17, 0.5922], ["N", 0.3361, 0.5052, 0.5922], ["N", 0.5007, 0.8376, 0.5939], ["N", 0.5031, 0.3409, 0.5929], ["N", 0.6706, 0.6749, 0.5933], ["N", 0.8348, 0.0031, 0.5935], ["N", 0.6668, 0.1714, 0.5937], ["N", 0.8339, 0.5045, 0.5935], ["N", 0.0019, 0.8348, 0.5924], ["N", 0.9994, 0.3366, 0.5922], ["Ga", 0.1666, 0.666, 0.5507], ["Ga", 0.3338, 0.0009, 0.5505], ["Ga", 0.1672, 0.1667, 0.5503], ["Ga", 0.3341, 0.501, 0.5503], ["Ga", 0.5004, 0.8338, 0.5512], ["Ga", 0.5006, 0.3343, 0.5507], ["Ga", 0.6676, 0.6681, 0.551], ["Ga", 0.8332, 1.0, 0.551], ["Ga", 0.6666, 0.1674, 0.551], ["Ga", 0.8335, 0.5007, 0.5511], ["Ga", 0.9998, 0.833, 0.5505], ["Ga", 0.9996, 0.3339, 0.5503], ["N", 0.0, 0.5, 0.5369], ["N", 0.1667, 0.8333, 0.5369], ["N", 0.0, 0.0, 0.5369], ["N", 0.1667, 0.3333, 0.5369], ["N", 0.3333, 0.6667, 0.5369], ["N", 0.3333, 0.1667, 0.5369], ["N", 0.5, 0.5, 0.5369], ["N", 0.6667, 0.8333, 0.5369], ["N", 0.5, 0.0, 0.5369], ["N", 0.6667, 0.3333, 0.5369], ["N", 0.8333, 0.6667, 0.5369], ["N", 0.8333, 0.1667, 0.5369], ["Ga", 0.0, 0.5, 0.4946], ["Ga", 0.1667, 0.8333, 0.4946], ["Ga", 0.0, 0.0, 0.4946], ["Ga", 0.1667, 0.3333, 0.4946], ["Ga", 0.3333, 0.6667, 0.4946], ["Ga", 0.3333, 0.1667, 0.4946], ["Ga", 0.5, 0.5, 0.4946], ["Ga", 0.6667, 0.8333, 0.4946], ["Ga", 0.5, 0.0, 0.4946], ["Ga", 0.6667, 0.3333, 0.4946], ["Ga", 0.8333, 0.6667, 0.4946], ["Ga", 0.8333, 0.1667, 0.4946], ["N", 0.1667, 0.6667, 0.4807], ["N", 0.3333, 1.0, 0.4807], ["N", 0.1667, 0.1667, 0.4807], ["N", 0.3333, 0.5, 0.4807], ["N", 0.5, 0.8333, 0.4807], ["N", 0.5, 0.3333, 0.4807], ["N", 0.6667, 0.6667, 0.4807], ["N", 0.8333, 1.0, 0.4807], ["N", 0.6667, 0.1667, 0.4807], ["N", 0.8333, 0.5, 0.4807], ["N", 0.0, 0.8333, 0.4807], ["N", 1.0, 0.3333, 0.4807], ["Ga", 0.1667, 0.6667, 0.4384], ["Ga", 0.3333, 1.0, 0.4384], ["Ga", 0.1667, 0.1667, 0.4384], ["Ga", 0.3333, 0.5, 0.4384], ["Ga", 0.5, 0.8333, 0.4384], ["Ga", 0.5, 0.3333, 0.4384], ["Ga", 0.6667, 0.6667, 0.4384], ["Ga", 0.8333, 1.0, 0.4384], ["Ga", 0.6667, 0.1667, 0.4384], ["Ga", 0.8333, 0.5, 0.4384], ["Ga", 0.0, 0.8333, 0.4384], ["Ga", 1.0, 0.3333, 0.4384], ["N", 0.0, 0.5, 0.4246], ["N", 0.1667, 0.8333, 0.4246], ["N", 0.0, 0.0, 0.4246], ["N", 0.1667, 0.3333, 0.4246], ["N", 0.3333, 0.6667, 0.4246], ["N", 0.3333, 0.1667, 0.4246], ["N", 0.5, 0.5, 0.4246], ["N", 0.6667, 0.8333, 0.4246], ["N", 0.5, 0.0, 0.4246], ["N", 0.6667, 0.3333, 0.4246], ["N", 0.8333, 0.6667, 0.4246], ["N", 0.8333, 0.1667, 0.4246], ["Ga", 0.0, 0.5, 0.3822], ["Ga", 0.1667, 0.8333, 0.3822], ["Ga", 0.0, 0.0, 0.3822], ["Ga", 0.1667, 0.3333, 0.3822], ["Ga", 0.3333, 0.6667, 0.3822], ["Ga", 0.3333, 0.1667, 0.3822], ["Ga", 0.5, 0.5, 0.3822], ["Ga", 0.6667, 0.8333, 0.3822], ["Ga", 0.5, 0.0, 0.3822], ["Ga", 0.6667, 0.3333, 0.3822], ["Ga", 0.8333, 0.6667, 0.3822], ["Ga", 0.8333, 0.1667, 0.3822], ["N", 0.1667, 0.6667, 0.3684], ["N", 0.3333, 1.0, 0.3684], ["N", 0.1667, 0.1667, 0.3684], ["N", 0.3333, 0.5, 0.3684], ["N", 0.5, 0.8333, 0.3684], ["N", 0.5, 0.3333, 0.3684], ["N", 0.6667, 0.6667, 0.3684], ["N", 0.8333, 1.0, 0.3684], ["N", 0.6667, 0.1667, 0.3684], ["N", 0.8333, 0.5, 0.3684], ["N", 0.0, 0.8333, 0.3684], ["N", 1.0, 0.3333, 0.3684], ["H", 0.3333, 1.0, 0.3463], ["H", 0.1667, 0.1667, 0.3463], ["H", 0.3333, 0.5, 0.3463], ["H", 0.5, 0.8333, 0.3463], ["H", 0.6667, 0.6667, 0.3463], ["H", 0.6667, 0.1667, 0.3463], ["H", 0.8333, 0.5, 0.3463], ["H", 0.0, 0.8333, 0.3463], ["H", 1.0, 0.3333, 0.3463], ["Ga", 0.0025, 0.4997, 0.0013], ["Ga", 0.1702, 0.8351, 0.9999], ["Ga", 0.0001, 0.0012, 0.0], ["Ga", 0.1679, 0.3354, 0.0005], ["Ga", 0.3382, 0.6675, 0.0006], ["Ga", 0.3335, 0.1663, 0.0004], ["Ga", 0.5019, 0.5, 0.0003], ["Ga", 0.669, 0.8325, 0.9999], ["Ga", 0.5004, 0.9992, 0.9985], ["Ga", 0.6674, 0.3338, 1.0], ["Ga", 0.8375, 0.6684, 0.0013], ["Ga", 0.8377, 0.1697, 0.9997], ["N", 0.1703, 0.6684, 0.014], ["N", 0.3373, 0.0013, 0.0136], ["N", 0.1675, 0.1677, 0.0138], ["N", 0.3355, 0.4998, 0.0143], ["N", 0.5039, 0.8367, 0.0135], ["N", 0.5011, 0.3328, 0.0139], ["N", 0.6681, 0.6668, 0.0141], ["N", 0.8336, 0.001, 0.0137], ["N", 0.6671, 0.1658, 0.0127], ["N", 0.8337, 0.4985, 0.0143], ["N", 0.0042, 0.8367, 0.0142], ["N", 0.0016, 0.3327, 0.0147], ["Ga", 0.1673, 0.6672, 0.0561], ["Ga", 0.3342, 0.0001, 0.056], ["Ga", 0.1667, 0.1668, 0.0561], ["Ga", 0.3336, 0.4999, 0.0563], ["Ga", 0.5008, 0.8342, 0.0559], ["Ga", 0.5003, 0.3334, 0.0561], ["Ga", 0.6667, 0.6668, 0.0562], ["Ga", 0.8334, 0.0001, 0.056], ["Ga", 0.6666, 0.1663, 0.0556], ["Ga", 0.8332, 0.4996, 0.0564], ["Ga", 0.0009, 0.8341, 0.0562], ["Ga", 0.0002, 0.333, 0.0565], ["N", 0.0, 0.5, 0.07], ["N", 0.1667, 0.8333, 0.07], ["N", 0.0, 0.0, 0.07], ["N", 0.1667, 0.3333, 0.07], ["N", 0.3333, 0.6667, 0.07], ["N", 0.3333, 0.1667, 0.07], ["N", 0.5, 0.5, 0.07], ["N", 0.6667, 0.8333, 0.07], ["N", 0.5, 0.0, 0.07], ["N", 0.6667, 0.3333, 0.07], ["N", 0.8333, 0.6667, 0.07], ["N", 0.8333, 0.1667, 0.07], ["Ga", 0.0, 0.5, 0.1124], ["Ga", 0.1667, 0.8333, 0.1124], ["Ga", 0.0, 0.0, 0.1124], ["Ga", 0.1667, 0.3333, 0.1124], ["Ga", 0.3333, 0.6667, 0.1124], ["Ga", 0.3333, 0.1667, 0.1124], ["Ga", 0.5, 0.5, 0.1124], ["Ga", 0.6667, 0.8333, 0.1124], ["Ga", 0.5, 0.0, 0.1124], ["Ga", 0.6667, 0.3333, 0.1124], ["Ga", 0.8333, 0.6667, 0.1124], ["Ga", 0.8333, 0.1667, 0.1124], ["N", 0.1667, 0.6667, 0.1262], ["N", 0.3333, 1.0, 0.1262], ["N", 0.1667, 0.1667, 0.1262], ["N", 0.3333, 0.5, 0.1262], ["N", 0.5, 0.8333, 0.1262], ["N", 0.5, 0.3333, 0.1262], ["N", 0.6667, 0.6667, 0.1262], ["N", 0.8333, 1.0, 0.1262], ["N", 0.6667, 0.1667, 0.1262], ["N", 0.8333, 0.5, 0.1262], ["N", 0.0, 0.8333, 0.1262], ["N", 1.0, 0.3333, 0.1262], ["Ga", 0.1667, 0.6667, 0.1685], ["Ga", 0.3333, 1.0, 0.1685], ["Ga", 0.1667, 0.1667, 0.1685], ["Ga", 0.3333, 0.5, 0.1685], ["Ga", 0.5, 0.8333, 0.1685], ["Ga", 0.5, 0.3333, 0.1685], ["Ga", 0.6667, 0.6667, 0.1685], ["Ga", 0.8333, 1.0, 0.1685], ["Ga", 0.6667, 0.1667, 0.1685], ["Ga", 0.8333, 0.5, 0.1685], ["Ga", 0.0, 0.8333, 0.1685], ["Ga", 1.0, 0.3333, 0.1685], ["N", 0.0, 0.5, 0.1824], ["N", 0.1667, 0.8333, 0.1824], ["N", 0.0, 0.0, 0.1824], ["N", 0.1667, 0.3333, 0.1824], ["N", 0.3333, 0.6667, 0.1824], ["N", 0.3333, 0.1667, 0.1824], ["N", 0.5, 0.5, 0.1824], ["N", 0.6667, 0.8333, 0.1824], ["N", 0.5, 0.0, 0.1824], ["N", 0.6667, 0.3333, 0.1824], ["N", 0.8333, 0.6667, 0.1824], ["N", 0.8333, 0.1667, 0.1824], ["Ga", 0.0, 0.5, 0.2247], ["Ga", 0.1667, 0.8333, 0.2247], ["Ga", 0.0, 0.0, 0.2247], ["Ga", 0.1667, 0.3333, 0.2247], ["Ga", 0.3333, 0.6667, 0.2247], ["Ga", 0.3333, 0.1667, 0.2247], ["Ga", 0.5, 0.5, 0.2247], ["Ga", 0.6667, 0.8333, 0.2247], ["Ga", 0.5, 0.0, 0.2247], ["Ga", 0.6667, 0.3333, 0.2247], ["Ga", 0.8333, 0.6667, 0.2247], ["Ga", 0.8333, 0.1667, 0.2247], ["N", 0.1667, 0.6667, 0.2386], ["N", 0.3333, 1.0, 0.2386], ["N", 0.1667, 0.1667, 0.2386], ["N", 0.3333, 0.5, 0.2386], ["N", 0.5, 0.8333, 0.2386], ["N", 0.5, 0.3333, 0.2386], ["N", 0.6667, 0.6667, 0.2386], ["N", 0.8333, 1.0, 0.2386], ["N", 0.6667, 0.1667, 0.2386], ["N", 0.8333, 0.5, 0.2386], ["N", 0.0, 0.8333, 0.2386], ["N", 1.0, 0.3333, 0.2386], ["H", 0.3333, 1.0, 0.2606], ["H", 0.1667, 0.1667, 0.2606], ["H", 0.3333, 0.5, 0.2606], ["H", 0.5, 0.8333, 0.2606], ["H", 0.6667, 0.6667, 0.2606], ["H", 0.6667, 0.1667, 0.2606], ["H", 0.8333, 0.5, 0.2606], ["H", 0.0, 0.8333, 0.2606], ["H", 1.0, 0.3333, 0.2606], ["Mg", 0.8795, 0.0952, 0.7654], ["Mg", 0.5199, 0.9316, 0.7317], ["O", 0.8237, 0.1151, 0.8589], ["O", 0.3306, 0.1642, 0.9601], ["Mg", 0.3282, 0.8092, 0.9391], ["O", 0.9956, 0.0054, 0.9597], ["Mg", 0.0134, 0.6665, 0.9413], ["O", 0.644, 0.1227, 0.7039], ["O", 0.5265, 0.3685, 0.8373], ["Mg", 0.008, 0.3332, 0.6663], ["O", 0.6627, 0.3303, 0.9587], ["Mg", 0.4873, 0.4676, 0.7242], ["O", 0.0304, 0.1858, 0.6883], ["O", 0.8117, 0.774, 0.7407], ["O", 0.5935, 0.7211, 0.7074], ["O", 0.6634, 0.3422, 0.6481], ["Mg", 0.1791, 0.8509, 0.7174], ["O", 0.9654, 0.4522, 0.8535], ["O", 0.4112, 0.831, 0.819], ["Mg", 0.847, 0.6679, 0.8942], ["O", 0.4524, 0.7556, 0.905], ["Mg", 0.0664, 0.1902, 0.8569], ["O", 0.0653, 0.1579, 0.7454], ["O", 0.5068, 0.5239, 0.6462], ["P", 0.3024, 0.1889, 0.8941], ["Mg", 0.6722, 0.6732, 0.6681], ["Mg", 0.8612, 0.2673, 0.8294], ["Mg", 0.4851, 0.839, 0.6649], ["O", 0.18, 0.8344, 0.6447], ["Mg", 0.0852, 0.9173, 0.878], ["O", 0.3556, 0.6692, 0.9611], ["O", 0.9941, 0.4957, 0.6475], ["Mg", 0.0859, 0.6072, 0.8819], ["Mg", 0.7542, 0.5399, 0.7384], ["O", 0.194, 0.1831, 0.916], ["Mg", 0.2999, 0.6962, 0.7885], ["O", 0.669, 0.3174, 0.7379], ["Mg", 0.5061, 0.3661, 0.6672], ["O", 0.0058, 0.4941, 0.9619], ["P", 0.7361, 0.8279, 0.7217], ["O", 0.5138, 0.1826, 0.8076], ["Mg", 0.0379, 0.7112, 0.7764], ["O", 0.6704, 0.6353, 0.9127], ["O", 0.7491, 0.3874, 0.8073], ["O", 0.9972, 0.228, 0.8976], ["O", 0.9425, 0.5755, 0.7478], ["P", 0.7462, 0.2564, 0.7211], ["Mg", 0.0193, 0.8328, 0.6653], ["O", 0.6041, 0.5515, 0.7602], ["O", 0.6736, 0.8331, 0.9593], ["Mg", 0.6782, 0.0017, 0.9441], ["Mg", 0.5731, 0.9304, 0.7927], ["Mg", 0.1823, 0.518, 0.9426], ["O", 0.5051, 0.4945, 0.9601], ["Mg", 0.8374, 0.8273, 0.9401], ["Mg", 0.4941, 0.1702, 0.9433], ["O", 0.349, 0.1847, 0.6469], ["Mg", 0.3198, 0.0075, 0.6631], ["Mg", 0.6698, 0.1767, 0.6615], ["Mg", 0.3257, 0.491, 0.6632], ["O", 0.1651, 0.5019, 0.6987], ["Mg", 0.2214, 0.3474, 0.7871], ["O", 0.9334, 0.9708, 0.7911], ["Mg", 0.4676, 0.5979, 0.7728], ["O", 0.0715, 0.7521, 0.8596], ["O", 0.4319, 0.7508, 0.7573], ["O", 0.7642, 0.1088, 0.7995], ["O", 0.0679, 0.2978, 0.8214], ["Mg", 0.58, 0.5024, 0.874], ["O", 0.1669, 0.9921, 0.6927], ["O", 0.2297, 0.9791, 0.8191], ["O", 0.5015, 0.9997, 0.9555], ["P", 0.3752, 0.6181, 0.888], ["O", 0.2844, 0.0412, 0.8954], ["O", 0.1655, 0.6595, 0.9189], ["Mg", 0.3526, 0.0334, 0.7824], ["O", 0.3294, 0.5449, 0.8053], ["O", 0.7663, 0.5464, 0.862], ["O", 0.8334, 0.173, 0.6467], ["O", 0.3342, 0.6658, 0.6476], ["O", 0.6656, 0.8483, 0.6493], ["O", 0.5145, 0.0316, 0.7649], ["O", 0.0129, 0.0001, 0.6455], ["Mg", 0.1645, 0.6627, 0.6651], ["O", 0.7693, 0.2237, 0.9034], ["Mg", 0.1177, 0.0517, 0.771], ["O", 0.717, 0.9385, 0.7381], ["O", 0.9902, 0.8364, 0.9142], ["Mg", 0.8266, 0.5123, 0.6689], ["O", 0.3202, 0.4988, 0.9106], ["O", 0.2656, 0.2208, 0.8639], ["O", 0.8461, 0.6711, 0.9619], ["O", 0.4772, 0.6038, 0.8667], ["O", 0.8382, 0.6794, 0.6479], ["O", 0.6611, 0.51, 0.6962], ["O", 0.3649, 0.8244, 0.7019], ["Mg", 0.772, 0.7505, 0.7842], ["Mg", 0.9123, 0.5881, 0.832], ["Mg", 0.3322, 0.6391, 0.723], ["O", 0.9847, 0.9858, 0.8525], ["O", 0.857, 0.5099, 0.9149], ["Mg", 0.5224, 0.6638, 0.9386], ["O", 0.8424, 0.1767, 0.9591], ["P", 0.8375, 0.1391, 0.892], ["O", 0.0388, 0.6897, 0.6923], ["P", 0.6169, 0.3062, 0.827], ["Mg", 0.1503, 0.9893, 0.941], ["O", 0.8411, 0.8953, 0.6958], ["Mg", 0.2374, 0.8182, 0.8337], ["Mg", 0.6858, 0.5123, 0.9423], ["O", 0.9075, 0.7162, 0.8035], ["O", 0.8296, 0.2289, 0.7439], ["O", 0.1688, 0.342, 0.96], ["Mg", 0.822, 0.9805, 0.8247], ["Mg", 0.0148, 0.1755, 0.9405], ["Mg", 0.6741, 0.2149, 0.7768], ["O", 0.4503, 0.3021, 0.9044], ["Mg", 0.3336, 0.3416, 0.9427], ["Mg", 0.1448, 0.4972, 0.8301], ["Mg", 0.3371, 0.1885, 0.8256], ["Mg", 0.174, 0.328, 0.7181], ["Mg", 0.032, 0.0398, 0.7114], ["O", 0.846, 0.3609, 0.6974], ["O", 0.1754, 0.9055, 0.7582], ["O", 0.1254, 0.646, 0.8066], ["Mg", 0.0235, 0.8986, 0.8204], ["O", 0.4956, 0.0098, 0.6481], ["O", 0.1689, 0.3403, 0.6436], ["O", 0.6469, 0.7991, 0.8076], ["O", 0.2612, 0.6093, 0.8666], ["O", 0.6664, 0.2515, 0.852], ["Mg", 0.4745, 0.6978, 0.8308], ["O", 0.3462, 0.3633, 0.6926], ["O", 0.7793, 0.0028, 0.9091], ["O", 0.1803, 0.8432, 0.9599], ["Mg", 0.8604, 0.0221, 0.6628], ["Mg", 0.012, 0.5292, 0.7156], ["Mg", 0.7949, 0.3944, 0.8793], ["O", 0.2782, 0.2087, 0.7881], ["Mg", 0.1805, 0.1829, 0.6637], ["Mg", 0.8389, 0.3494, 0.9414], ["O", 0.3145, 0.4666, 0.7459]]}, "structure_after_r2scan": {"lattice_angstrom": [[9.567, 5.524, 0.0], [-9.567, 5.524, 0.0], [0.0, 0.0, 46.228]], "sites_fractional": [["Ga", 0.9975, 0.4988, 0.6075], ["Ga", 0.1685, 0.8331, 0.6058], ["Ga", 0.0023, 0.0, 0.6057], ["Ga", 0.1657, 0.3338, 0.6043], ["Ga", 0.3306, 0.6645, 0.6065], ["Ga", 0.3351, 0.1686, 0.608], ["Ga", 0.5008, 0.5046, 0.606], ["Ga", 0.6649, 0.8347, 0.6078], ["Ga", 0.4973, 0.0017, 0.6073], ["Ga", 0.6655, 0.3375, 0.6078], ["Ga", 0.8328, 0.6697, 0.6071], ["Ga", 0.8327, 0.1692, 0.6062], ["N", 0.1649, 0.6646, 0.5928], ["N", 0.3337, 0.0028, 0.593], ["N", 0.1693, 0.1671, 0.5926], ["N", 0.334, 0.5018, 0.592], ["N", 0.4982, 0.8349, 0.5937], ["N", 0.4994, 0.3356, 0.5935], ["N", 0.6676, 0.671, 0.5929], ["N", 0.8328, 0.001, 0.5935], ["N", 0.6646, 0.169, 0.5937], ["N", 0.8321, 0.5019, 0.5935], ["N", 0.0009, 0.8326, 0.5926], ["N", 0.9977, 0.3338, 0.5922], ["Ga", 0.1662, 0.666, 0.5508], ["Ga", 0.3336, 0.0008, 0.5509], ["Ga", 0.1676, 0.1665, 0.5506], ["Ga", 0.3338, 0.5007, 0.5503], ["Ga", 0.4999, 0.8337, 0.5512], ["Ga", 0.4998, 0.3334, 0.5511], ["Ga", 0.6672, 0.6676, 0.5509], ["Ga", 0.833, 0.9999, 0.551], ["Ga", 0.6662, 0.1671, 0.5512], ["Ga", 0.8332, 0.5003, 0.5512], ["Ga", 0.9999, 0.8328, 0.5507], ["Ga", 0.9994, 0.3337, 0.5504], ["N", 0.0, 0.5, 0.5369], ["N", 0.1667, 0.8333, 0.5369], ["N", 0.0, 0.0, 0.5369], ["N", 0.1667, 0.3333, 0.5369], ["N", 0.3333, 0.6667, 0.5369], ["N", 0.3333, 0.1667, 0.5369], ["N", 0.5, 0.5, 0.5369], ["N", 0.6667, 0.8333, 0.5369], ["N", 0.5, 0.0, 0.5369], ["N", 0.6667, 0.3333, 0.5369], ["N", 0.8333, 0.6667, 0.5369], ["N", 0.8333, 0.1667, 0.5369], ["Ga", 0.0, 0.5, 0.4946], ["Ga", 0.1667, 0.8333, 0.4946], ["Ga", 0.0, 0.0, 0.4946], ["Ga", 0.1667, 0.3333, 0.4946], ["Ga", 0.3333, 0.6667, 0.4946], ["Ga", 0.3333, 0.1667, 0.4946], ["Ga", 0.5, 0.5, 0.4946], ["Ga", 0.6667, 0.8333, 0.4946], ["Ga", 0.5, 0.0, 0.4946], ["Ga", 0.6667, 0.3333, 0.4946], ["Ga", 0.8333, 0.6667, 0.4946], ["Ga", 0.8333, 0.1667, 0.4946], ["N", 0.1667, 0.6667, 0.4807], ["N", 0.3333, 1.0, 0.4807], ["N", 0.1667, 0.1667, 0.4807], ["N", 0.3333, 0.5, 0.4807], ["N", 0.5, 0.8333, 0.4807], ["N", 0.5, 0.3333, 0.4807], ["N", 0.6667, 0.6667, 0.4807], ["N", 0.8333, 1.0, 0.4807], ["N", 0.6667, 0.1667, 0.4807], ["N", 0.8333, 0.5, 0.4807], ["N", 0.0, 0.8333, 0.4807], ["N", 1.0, 0.3333, 0.4807], ["Ga", 0.1667, 0.6667, 0.4384], ["Ga", 0.3333, 1.0, 0.4384], ["Ga", 0.1667, 0.1667, 0.4384], ["Ga", 0.3333, 0.5, 0.4384], ["Ga", 0.5, 0.8333, 0.4384], ["Ga", 0.5, 0.3333, 0.4384], ["Ga", 0.6667, 0.6667, 0.4384], ["Ga", 0.8333, 1.0, 0.4384], ["Ga", 0.6667, 0.1667, 0.4384], ["Ga", 0.8333, 0.5, 0.4384], ["Ga", 0.0, 0.8333, 0.4384], ["Ga", 1.0, 0.3333, 0.4384], ["N", 0.0, 0.5, 0.4246], ["N", 0.1667, 0.8333, 0.4246], ["N", 0.0, 0.0, 0.4246], ["N", 0.1667, 0.3333, 0.4246], ["N", 0.3333, 0.6667, 0.4246], ["N", 0.3333, 0.1667, 0.4246], ["N", 0.5, 0.5, 0.4246], ["N", 0.6667, 0.8333, 0.4246], ["N", 0.5, 0.0, 0.4246], ["N", 0.6667, 0.3333, 0.4246], ["N", 0.8333, 0.6667, 0.4246], ["N", 0.8333, 0.1667, 0.4246], ["Ga", 0.0, 0.5, 0.3822], ["Ga", 0.1667, 0.8333, 0.3822], ["Ga", 0.0, 0.0, 0.3822], ["Ga", 0.1667, 0.3333, 0.3822], ["Ga", 0.3333, 0.6667, 0.3822], ["Ga", 0.3333, 0.1667, 0.3822], ["Ga", 0.5, 0.5, 0.3822], ["Ga", 0.6667, 0.8333, 0.3822], ["Ga", 0.5, 0.0, 0.3822], ["Ga", 0.6667, 0.3333, 0.3822], ["Ga", 0.8333, 0.6667, 0.3822], ["Ga", 0.8333, 0.1667, 0.3822], ["N", 0.1667, 0.6667, 0.3684], ["N", 0.3333, 1.0, 0.3684], ["N", 0.1667, 0.1667, 0.3684], ["N", 0.3333, 0.5, 0.3684], ["N", 0.5, 0.8333, 0.3684], ["N", 0.5, 0.3333, 0.3684], ["N", 0.6667, 0.6667, 0.3684], ["N", 0.8333, 1.0, 0.3684], ["N", 0.6667, 0.1667, 0.3684], ["N", 0.8333, 0.5, 0.3684], ["N", 0.0, 0.8333, 0.3684], ["N", 1.0, 0.3333, 0.3684], ["H", 0.3333, 1.0, 0.3463], ["H", 0.1667, 0.1667, 0.3463], ["H", 0.3333, 0.5, 0.3463], ["H", 0.5, 0.8333, 0.3463], ["H", 0.6667, 0.6667, 0.3463], ["H", 0.6667, 0.1667, 0.3463], ["H", 0.8333, 0.5, 0.3463], ["H", 0.0, 0.8333, 0.3463], ["H", 1.0, 0.3333, 0.3463], ["Ga", 0.0006, 0.4977, 0.0014], ["Ga", 0.1687, 0.8333, 0.9997], ["Ga", 0.9981, 0.9988, 0.9998], ["Ga", 0.1661, 0.3334, 0.0006], ["Ga", 0.3368, 0.6658, 0.0007], ["Ga", 0.3316, 0.1644, 0.0002], ["Ga", 0.4998, 0.4979, 0.0002], ["Ga", 0.6673, 0.8301, 1.0], ["Ga", 0.4985, 0.9968, 0.9987], ["Ga", 0.6659, 0.3321, 0.9999], ["Ga", 0.8359, 0.6663, 0.0013], ["Ga", 0.8366, 0.168, 0.9998], ["N", 0.1689, 0.6668, 0.014], ["N", 0.3359, 0.9997, 0.0136], ["N", 0.1659, 0.1655, 0.0137], ["N", 0.3341, 0.4981, 0.0144], ["N", 0.5027, 0.8349, 0.0137], ["N", 0.4996, 0.3309, 0.0139], ["N", 0.6667, 0.6647, 0.0141], ["N", 0.8323, 0.9991, 0.0138], ["N", 0.6659, 0.1643, 0.0127], ["N", 0.8321, 0.4967, 0.0143], ["N", 0.0028, 0.8348, 0.0141], ["N", 0.0003, 0.3311, 0.0149], ["Ga", 0.1671, 0.6671, 0.056], ["Ga", 0.3339, 0.9999, 0.0559], ["Ga", 0.1665, 0.1665, 0.056], ["Ga", 0.3334, 0.4997, 0.0563], ["Ga", 0.5006, 0.8341, 0.0559], ["Ga", 0.5, 0.3331, 0.056], ["Ga", 0.6665, 0.6665, 0.0562], ["Ga", 0.8333, 1.0, 0.0559], ["Ga", 0.6664, 0.1661, 0.0556], ["Ga", 0.8329, 0.4994, 0.0563], ["Ga", 0.0008, 0.834, 0.0561], ["Ga", 0.0001, 0.3328, 0.0565], ["N", 0.0, 0.5, 0.07], ["N", 0.1667, 0.8333, 0.07], ["N", 0.0, 0.0, 0.07], ["N", 0.1667, 0.3333, 0.07], ["N", 0.3333, 0.6667, 0.07], ["N", 0.3333, 0.1667, 0.07], ["N", 0.5, 0.5, 0.07], ["N", 0.6667, 0.8333, 0.07], ["N", 0.5, 0.0, 0.07], ["N", 0.6667, 0.3333, 0.07], ["N", 0.8333, 0.6667, 0.07], ["N", 0.8333, 0.1667, 0.07], ["Ga", 0.0, 0.5, 0.1124], ["Ga", 0.1667, 0.8333, 0.1124], ["Ga", 0.0, 0.0, 0.1124], ["Ga", 0.1667, 0.3333, 0.1124], ["Ga", 0.3333, 0.6667, 0.1124], ["Ga", 0.3333, 0.1667, 0.1124], ["Ga", 0.5, 0.5, 0.1124], ["Ga", 0.6667, 0.8333, 0.1124], ["Ga", 0.5, 0.0, 0.1124], ["Ga", 0.6667, 0.3333, 0.1124], ["Ga", 0.8333, 0.6667, 0.1124], ["Ga", 0.8333, 0.1667, 0.1124], ["N", 0.1667, 0.6667, 0.1262], ["N", 0.3333, 1.0, 0.1262], ["N", 0.1667, 0.1667, 0.1262], ["N", 0.3333, 0.5, 0.1262], ["N", 0.5, 0.8333, 0.1262], ["N", 0.5, 0.3333, 0.1262], ["N", 0.6667, 0.6667, 0.1262], ["N", 0.8333, 1.0, 0.1262], ["N", 0.6667, 0.1667, 0.1262], ["N", 0.8333, 0.5, 0.1262], ["N", 0.0, 0.8333, 0.1262], ["N", 1.0, 0.3333, 0.1262], ["Ga", 0.1667, 0.6667, 0.1685], ["Ga", 0.3333, 1.0, 0.1685], ["Ga", 0.1667, 0.1667, 0.1685], ["Ga", 0.3333, 0.5, 0.1685], ["Ga", 0.5, 0.8333, 0.1685], ["Ga", 0.5, 0.3333, 0.1685], ["Ga", 0.6667, 0.6667, 0.1685], ["Ga", 0.8333, 1.0, 0.1685], ["Ga", 0.6667, 0.1667, 0.1685], ["Ga", 0.8333, 0.5, 0.1685], ["Ga", 0.0, 0.8333, 0.1685], ["Ga", 1.0, 0.3333, 0.1685], ["N", 0.0, 0.5, 0.1824], ["N", 0.1667, 0.8333, 0.1824], ["N", 0.0, 0.0, 0.1824], ["N", 0.1667, 0.3333, 0.1824], ["N", 0.3333, 0.6667, 0.1824], ["N", 0.3333, 0.1667, 0.1824], ["N", 0.5, 0.5, 0.1824], ["N", 0.6667, 0.8333, 0.1824], ["N", 0.5, 0.0, 0.1824], ["N", 0.6667, 0.3333, 0.1824], ["N", 0.8333, 0.6667, 0.1824], ["N", 0.8333, 0.1667, 0.1824], ["Ga", 0.0, 0.5, 0.2247], ["Ga", 0.1667, 0.8333, 0.2247], ["Ga", 0.0, 0.0, 0.2247], ["Ga", 0.1667, 0.3333, 0.2247], ["Ga", 0.3333, 0.6667, 0.2247], ["Ga", 0.3333, 0.1667, 0.2247], ["Ga", 0.5, 0.5, 0.2247], ["Ga", 0.6667, 0.8333, 0.2247], ["Ga", 0.5, 0.0, 0.2247], ["Ga", 0.6667, 0.3333, 0.2247], ["Ga", 0.8333, 0.6667, 0.2247], ["Ga", 0.8333, 0.1667, 0.2247], ["N", 0.1667, 0.6667, 0.2386], ["N", 0.3333, 1.0, 0.2386], ["N", 0.1667, 0.1667, 0.2386], ["N", 0.3333, 0.5, 0.2386], ["N", 0.5, 0.8333, 0.2386], ["N", 0.5, 0.3333, 0.2386], ["N", 0.6667, 0.6667, 0.2386], ["N", 0.8333, 1.0, 0.2386], ["N", 0.6667, 0.1667, 0.2386], ["N", 0.8333, 0.5, 0.2386], ["N", 0.0, 0.8333, 0.2386], ["N", 1.0, 0.3333, 0.2386], ["H", 0.3333, 1.0, 0.2606], ["H", 0.1667, 0.1667, 0.2606], ["H", 0.3333, 0.5, 0.2606], ["H", 0.5, 0.8333, 0.2606], ["H", 0.6667, 0.6667, 0.2606], ["H", 0.6667, 0.1667, 0.2606], ["H", 0.8333, 0.5, 0.2606], ["H", 0.0, 0.8333, 0.2606], ["H", 1.0, 0.3333, 0.2606], ["Mg", 0.8575, 0.0865, 0.7671], ["Mg", 0.4961, 0.9253, 0.7312], ["O", 0.8069, 0.1035, 0.8593], ["O", 0.3284, 0.1608, 0.9599], ["Mg", 0.3238, 0.8029, 0.9385], ["O", 0.9905, 0.9994, 0.9597], ["Mg", 0.0089, 0.6633, 0.941], ["O", 0.624, 0.1219, 0.705], ["O", 0.5058, 0.3532, 0.8383], ["Mg", 0.005, 0.3304, 0.666], ["O", 0.6592, 0.3266, 0.9586], ["Mg", 0.4832, 0.4755, 0.7234], ["O", 0.027, 0.1873, 0.6886], ["O", 0.8161, 0.779, 0.7386], ["O", 0.584, 0.7073, 0.708], ["O", 0.6609, 0.3397, 0.6483], ["Mg", 0.0645, 0.803, 0.7237], ["O", 0.9456, 0.4342, 0.854], ["O", 0.3872, 0.8152, 0.8195], ["Mg", 0.841, 0.6602, 0.8929], ["O", 0.4398, 0.7472, 0.9047], ["Mg", 0.0428, 0.173, 0.8562], ["O", 0.0487, 0.1596, 0.7472], ["O", 0.5024, 0.5163, 0.6459], ["P", 0.2871, 0.1824, 0.8941], ["Mg", 0.6658, 0.6669, 0.6676], ["Mg", 0.8383, 0.252, 0.8295], ["Mg", 0.4835, 0.8311, 0.6636], ["O", 0.1771, 0.8312, 0.6456], ["Mg", 0.0747, 0.9083, 0.8773], ["O", 0.3517, 0.6655, 0.9613], ["O", 0.9924, 0.4911, 0.6473], ["Mg", 0.0636, 0.5867, 0.8836], ["Mg", 0.7448, 0.5391, 0.7374], ["O", 0.1825, 0.1756, 0.9169], ["Mg", 0.2762, 0.6801, 0.7891], ["O", 0.6622, 0.3212, 0.7395], ["Mg", 0.5016, 0.3597, 0.6678], ["O", 0.0009, 0.4898, 0.9621], ["P", 0.7225, 0.8228, 0.722], ["O", 0.4903, 0.1644, 0.8094], ["Mg", 0.02, 0.7024, 0.7799], ["O", 0.6662, 0.6314, 0.9131], ["O", 0.7272, 0.3671, 0.8089], ["O", 0.9826, 0.2157, 0.8976], ["O", 0.9478, 0.6051, 0.7448], ["P", 0.731, 0.2521, 0.7224], ["Mg", 0.0133, 0.8297, 0.6641], ["O", 0.6015, 0.561, 0.7597], ["O", 0.6692, 0.8281, 0.9596], ["Mg", 0.6745, 0.9975, 0.9446], ["Mg", 0.5443, 0.9137, 0.7918], ["Mg", 0.178, 0.5136, 0.9432], ["O", 0.5005, 0.4904, 0.9601], ["Mg", 0.8311, 0.82, 0.9395], ["Mg", 0.4904, 0.1635, 0.9436], ["O", 0.3412, 0.17, 0.649], ["Mg", 0.315, 0.9917, 0.6676], ["Mg", 0.6644, 0.1738, 0.6624], ["Mg", 0.3228, 0.4859, 0.6626], ["O", 0.1555, 0.4991, 0.6991], ["Mg", 0.2045, 0.3342, 0.7867], ["O", 0.908, 0.9578, 0.7917], ["Mg", 0.4574, 0.5969, 0.7737], ["O", 0.0468, 0.7316, 0.8613], ["O", 0.4095, 0.7444, 0.758], ["O", 0.7364, 0.0914, 0.8002], ["O", 0.0456, 0.2811, 0.8206], ["Mg", 0.5625, 0.4892, 0.8748], ["O", 0.1296, 0.9684, 0.6961], ["O", 0.2054, 0.9638, 0.8222], ["O", 0.4981, 0.9946, 0.956], ["P", 0.3607, 0.608, 0.8883], ["O", 0.2732, 0.0364, 0.8953], ["O", 0.1596, 0.6522, 0.9191], ["Mg", 0.3247, 0.0237, 0.783], ["O", 0.308, 0.5304, 0.8052], ["O", 0.7459, 0.5276, 0.8629], ["O", 0.8279, 0.1699, 0.6468], ["O", 0.3284, 0.6578, 0.6468], ["O", 0.6616, 0.8407, 0.6483], ["O", 0.4874, 0.0224, 0.7647], ["O", 0.0075, 0.9976, 0.6453], ["Mg", 0.1626, 0.6599, 0.6665], ["O", 0.7551, 0.2114, 0.9044], ["Mg", 0.092, 0.0437, 0.772], ["O", 0.6934, 0.9209, 0.7406], ["O", 0.9845, 0.8289, 0.9143], ["Mg", 0.8266, 0.5131, 0.6686], ["O", 0.3106, 0.491, 0.9114], ["O", 0.2425, 0.2091, 0.8643], ["O", 0.8417, 0.6655, 0.9619], ["O", 0.4624, 0.5932, 0.8671], ["O", 0.8316, 0.6772, 0.6472], ["O", 0.6561, 0.5072, 0.696], ["O", 0.3721, 0.8121, 0.6987], ["Mg", 0.7529, 0.7391, 0.7835], ["Mg", 0.891, 0.5717, 0.8332], ["Mg", 0.3262, 0.6372, 0.7225], ["O", 0.961, 0.9686, 0.8532], ["O", 0.858, 0.5042, 0.9141], ["Mg", 0.5178, 0.6597, 0.9383], ["O", 0.84, 0.1724, 0.9593], ["P", 0.8226, 0.127, 0.8923], ["O", 0.0111, 0.6702, 0.69], ["P", 0.5942, 0.2878, 0.8286], ["Mg", 0.1443, 0.9829, 0.9404], ["O", 0.8203, 0.9039, 0.6963], ["Mg", 0.2161, 0.8023, 0.8353], ["Mg", 0.6811, 0.5087, 0.9424], ["O", 0.882, 0.7, 0.805], ["O", 0.808, 0.2171, 0.7454], ["O", 0.1651, 0.3377, 0.9603], ["Mg", 0.7922, 0.9625, 0.825], ["Mg", 0.0121, 0.1707, 0.9403], ["Mg", 0.6472, 0.1998, 0.7779], ["O", 0.4353, 0.2995, 0.9034], ["Mg", 0.3293, 0.3379, 0.9422], ["Mg", 0.1236, 0.4791, 0.8309], ["Mg", 0.3167, 0.1737, 0.827], ["Mg", 0.1688, 0.3274, 0.7181], ["Mg", 0.0107, 0.04, 0.7127], ["O", 0.8352, 0.3539, 0.699], ["O", 0.1392, 0.8947, 0.7618], ["O", 0.1017, 0.6286, 0.8077], ["Mg", 0.999, 0.8859, 0.8206], ["O", 0.4938, 0.005, 0.6482], ["O", 0.1654, 0.3342, 0.6435], ["O", 0.619, 0.7799, 0.8064], ["O", 0.2434, 0.5939, 0.8673], ["O", 0.6423, 0.2333, 0.8539], ["Mg", 0.4515, 0.6831, 0.8311], ["O", 0.3408, 0.3603, 0.6925], ["O", 0.7649, 0.9902, 0.909], ["O", 0.1771, 0.8395, 0.9598], ["Mg", 0.8522, 0.0166, 0.6615], ["Mg", 0.0014, 0.5215, 0.7153], ["Mg", 0.7773, 0.379, 0.8798], ["O", 0.2592, 0.1921, 0.7889], ["Mg", 0.1736, 0.1766, 0.6646], ["Mg", 0.8357, 0.3445, 0.9413], ["O", 0.3109, 0.4645, 0.7453]]}, "definitions": "The barrier for holes is the channel's valence edge less the insulator's, and that for electrons is the insulator's conduction edge less the channel's. By our own rule, the glass's valence edge passes over one filled level for every 20 anions, which in oxides usually puts it 0.2 to 0.7 eV under the highest, and with nitrogen can put it further. Its conduction edge passes over up to as many empty levels that are spread over fewer than ten atoms.", "run_times": ["r²SCAN and HSE06 on the channel's crystal (4 atoms): 11 s on 16 vCPUs (Intel Xeon).", "melt, quench and vibrations of the glass with PET-MAD, 6 runs (129 atoms): 1,423 to 2,950 s each on 4 vCPUs (AMD EPYC, Intel Xeon).", "r²SCAN relaxation of the glass in the DFT code, 6 runs (129 atoms): 160 to 413 s each on 16 vCPUs (Intel Xeon).", "levels of the glass in the DFT code, once with HSE06 and twice with dielectric-dependent PBE0, 6 runs (129 atoms): 601 to 779 s each on 16 vCPUs (Intel Xeon).", "melt and quench of the insulator on the channel with PET-MAD, 10 runs (310 atoms): 1,066 to 3,032 s each on 16 vCPUs (AMD EPYC, Intel Xeon).", "r²SCAN relaxation of the stack in the DFT code, 10 runs (400 atoms): 438 to 1,544 s each on 16 vCPUs (Intel Xeon)."]}